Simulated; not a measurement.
{"material": "amorphous In₃₉Sn₃₅Ga₂₆ oxide", "family": "amorphous oxide semiconductors", "design": {"base": "Ga", "second": "Sn", "second_percent": 35, "third": "In", "third_percent": 39, "fourth": null, "fourth_percent": 0}, "nominal_atomic_percent": {"Ga": 9.72, "In": 14.58, "O": 62.62, "Sn": 13.08}, "method": "One cell of this glass, which learned potentials quenched from the melt and DFT then relaxed. One cell's values scatter about the glass's. Springs kept the hot anions from pairing. So fast a quench leaves more disorder than a real glass has, and the composition may really crystallise or unmix. VASP then calculated the cells in r²SCAN+rVV10 at one k-point, without spin. A cell counts as relaxed if no force is over 0.15 eV/Å. A learned potential proposes how the ions follow a strain or a field, and directions in which it slides are pinned. That can leave one cell's modulus a fifth too high. The moduli are Voigt's averages, an upper bound. Neighbours are counted within 1.32 times the cation's usual distance to its three nearest anions, and their means are over the cations. The mean bond length averages each kind of bond's median. The formation energy is from the elements' crystals and molecules, whose runs had their own cutoff and k-meshes, with no correction. The electrons' responses are plain r²SCAN's. ε∞ is from our DFT code, by perturbation theory on a 3×3×3 mesh, with the cells as VASP had relaxed them. The ions' part of κ is VASP's, with Born charges from a finite field at one k-point. The spectrum is VASP's, of independent electrons on a 3×3×3 mesh, with the empty bands raised by HSE06's shift. Tauc's line is fitted where α is 30,000 to 200,000 per cm, and no gap is given where it ends well below the cells' lowest transitions. The index is at 633 nm, from our DFT code's ε∞, with that spectrum's dispersion.", "check_against_measurements": {"summary": "Against measurements on dense films and bulk glasses of oxides and oxynitrides, this method's mean error, and its root-mean-square error in a change, were: density 1% low and 5% (45 cases); Young's modulus 18% low and 21% (29 cases); index 1% high and 3% (34 cases); dielectric constant κ 3% low and 37% (76 cases); Tauc gap 13% low and 23% (31 cases, and 1 with no value). Over amorphous materials of all sorts, they were 1% high and 2% for 50 bond lengths, and 1% high and 13% for 53 coordination numbers. No formation energy or thermal conductivity was compared. Those cases had ε∞ from VASP's finite field at one k-point, so the index and κ with our DFT code's ε∞ haven't been compared with measurements.", "properties": {"density": {"bar": "met", "least_change_taken_as_resolved": "12%"}, "Young's modulus": {"bar": "missed, with an error in a change of 21% (23% among films), against a bar of 11% and 64% for predicting no change", "least_change_taken_as_resolved": "26%"}, "refractive index": {"bar": "missed, with an error in a change of 4.1% among films, against a bar of 3.5% and 19% for predicting no change", "least_change_taken_as_resolved": "7%"}, "dielectric constant κ": {"bar": "missed, with an error in a change of 37% (45% among films), against a bar of 15% and 90% for predicting no change", "least_change_taken_as_resolved": "57%"}, "mean bond length": {"bar": "missed, with an error in a change of 2.7% among films, against a bar of 2% and 22% for predicting no change", "least_change_taken_as_resolved": "4%"}, "mean coordination number": {"bar": "missed, with an error in a change of 13% (15% among films), against a bar of 10% and 69% for predicting no change", "least_change_taken_as_resolved": "17%"}}}, "atoms_in_the_cell": {"Ga": 9, "In": 15, "O": 62, "Sn": 13}, "density_g_per_cm3": 6.481, "youngs_modulus_gpa": 121.772, "mean_coordination": 5.459, "mean_bond_length_angstrom": 2.072, "formation_energy_ev_per_atom": -1.82, "static_dielectric_constant": 13.553, "refractive_index": 2.115, "bulk_modulus_gpa": 119.346, "shear_modulus_gpa": 45.781, "electronic_dielectric_constant": 4.246, "hse06_gap_between_levels_at_gamma_ev": 2.328, "failures": [], "structure_from_the_learned_potential": {"cubic_cell_side_angstrom": 10.792, "positions_angstrom": {"Ga": [[10.196, 5.628, 1.375], [5.781, 3.668, 4.374], [2.804, 0.759, 1.7], [6.094, 1.795, 1.645], [1.479, 1.189, 4.519], [3.563, 3.93, 1.632], [10.564, 10.561, 2.202], [2.482, 8.874, 5.034], [7.327, 4.467, 0.42]], "In": [[3.898, 5.919, 4.418], [9.777, 8.182, 10.639], [4.422, 7.705, 7.611], [0.614, 2.917, 0.24], [1.562, 5.703, 9.465], [8.375, 1.344, 5.472], [3.132, 0.074, 7.21], [5.036, 10.351, 10.404], [1.191, 10.685, 9.916], [3.768, 2.487, 9.702], [10.718, 9.648, 7.048], [1.764, 6.926, 2.32], [8.582, 0.435, 10.079], [6.578, 2.886, 8.107], [4.627, 6.589, 10.548]], "O": [[1.956, 4.636, 7.242], [7.921, 7.735, 3.814], [4.702, 4.505, 5.707], [4.24, 1.626, 6.097], [5.398, 1.183, 8.879], [8.702, 6.938, 9.443], [0.773, 8.031, 5.508], [7.887, 1.179, 8.165], [10.032, 5.837, 5.239], [4.227, 8.525, 0.46], [10.131, 0.858, 6.506], [3.049, 0.791, 3.612], [9.09, 8.475, 6.532], [3.063, 0.652, 10.447], [1.523, 2.648, 5.635], [3.124, 7.224, 6.034], [7.729, 4.057, 9.479], [8.387, 5.819, 1.274], [10.113, 9.819, 9.403], [4.045, 9.741, 5.615], [10.421, 4.687, 10.215], [7.362, 9.459, 9.126], [5.962, 9.852, 3.614], [4.422, 4.27, 3.2], [9.743, 3.729, 7.217], [5.918, 5.514, 0.994], [1.34, 10.33, 1.263], [6.709, 8.361, 1.605], [3.072, 5.721, 1.211], [6.833, 0.477, 0.54], [2.272, 3.878, 10.135], [7.085, 3.152, 6.015], [2.269, 2.545, 1.611], [0.111, 1.722, 9.283], [5.898, 6.875, 8.859], [0.161, 1.259, 3.255], [5.798, 1.993, 3.53], [5.13, 7.103, 3.315], [4.557, 0.077, 1.693], [0.569, 6.894, 0.366], [1.87, 5.741, 4.198], [9.19, 9.633, 1.2], [1.523, 10.453, 5.595], [0.176, 6.346, 7.949], [9.229, 3.037, 4.482], [6.26, 8.555, 6.743], [4.518, 9.706, 8.38], [6.605, 0.376, 5.841], [2.827, 8.528, 3.206], [9.881, 1.377, 0.887], [10.54, 3.927, 1.957], [4.661, 3.718, 8.27], [4.893, 2.905, 0.686], [9.799, 9.588, 3.716], [7.571, 3.057, 1.608], [7.123, 5.003, 4.029], [7.975, 5.753, 7.153], [8.199, 0.8, 3.295], [2.403, 1.942, 7.963], [10.513, 6.971, 2.743], [3.181, 6.853, 9.102], [1.678, 9.707, 8.161]], "Sn": [[6.384, 10.484, 7.69], [7.842, 9.617, 2.8], [1.147, 6.082, 6.11], [7.573, 7.678, 7.933], [3.388, 3.344, 6.692], [9.766, 7.748, 4.557], [8.504, 4.583, 5.555], [9.304, 2.433, 2.571], [6.904, 6.491, 2.562], [0.419, 2.346, 7.365], [9.318, 5.167, 8.619], [4.736, 8.855, 2.356], [4.915, 0.489, 4.576]]}}, "structure_relaxed_by_dft": {"cubic_cell_side_angstrom": 10.777, "positions_angstrom": {"Ga": [[10.186, 5.631, 1.39], [5.771, 3.66, 4.376], [2.81, 0.754, 1.698], [6.098, 1.783, 1.651], [1.486, 1.208, 4.511], [3.545, 3.932, 1.611], [10.548, 10.542, 2.206], [2.477, 8.87, 5.038], [7.302, 4.453, 0.412]], "In": [[3.873, 5.902, 4.394], [9.729, 8.163, 10.624], [4.409, 7.697, 7.585], [0.626, 2.905, 0.239], [1.554, 5.69, 9.444], [8.377, 1.327, 5.449], [3.139, 0.08, 7.22], [5.049, 10.323, 10.394], [1.202, 10.638, 9.92], [3.779, 2.48, 9.689], [10.702, 9.624, 7.052], [1.752, 6.957, 2.309], [8.581, 0.451, 10.048], [6.573, 2.877, 8.075], [4.603, 6.583, 10.526]], "O": [[1.934, 4.627, 7.252], [7.897, 7.728, 3.803], [4.69, 4.518, 5.708], [4.249, 1.642, 6.093], [5.394, 1.175, 8.859], [8.681, 6.913, 9.421], [0.758, 8.034, 5.508], [7.889, 1.174, 8.131], [10.01, 5.832, 5.223], [4.193, 8.515, 0.465], [10.129, 0.851, 6.494], [3.061, 0.782, 3.612], [9.062, 8.464, 6.532], [3.063, 0.647, 10.445], [1.531, 2.672, 5.627], [3.104, 7.207, 6.02], [7.726, 4.028, 9.457], [8.371, 5.815, 1.261], [10.098, 9.803, 9.397], [4.054, 9.727, 5.626], [10.427, 4.658, 10.176], [7.355, 9.44, 9.115], [5.952, 9.829, 3.623], [4.4, 4.246, 3.197], [9.732, 3.722, 7.193], [5.891, 5.504, 0.99], [1.351, 10.292, 1.279], [6.688, 8.356, 1.588], [3.065, 5.741, 1.226], [6.851, 0.469, 0.535], [2.31, 3.889, 10.169], [7.064, 3.143, 5.985], [2.259, 2.534, 1.632], [0.121, 1.708, 9.267], [5.882, 6.852, 8.843], [0.16, 1.265, 3.255], [5.792, 1.988, 3.528], [5.112, 7.089, 3.304], [4.587, 0.095, 1.693], [0.559, 6.894, 0.361], [1.843, 5.737, 4.182], [9.178, 9.599, 1.219], [1.534, 10.461, 5.608], [0.164, 6.349, 7.927], [9.234, 3.03, 4.478], [6.251, 8.535, 6.715], [4.518, 9.682, 8.383], [6.603, 0.37, 5.825], [2.821, 8.54, 3.207], [9.88, 1.363, 0.883], [10.538, 3.926, 1.955], [4.663, 3.721, 8.257], [4.906, 2.905, 0.681], [9.77, 9.598, 3.75], [7.573, 3.052, 1.611], [7.115, 4.997, 4.01], [7.954, 5.73, 7.131], [8.173, 0.808, 3.272], [2.407, 1.948, 7.962], [10.489, 6.997, 2.746], [3.164, 6.843, 9.068], [1.687, 9.678, 8.158]], "Sn": [[6.381, 10.459, 7.67], [7.821, 9.61, 2.796], [1.139, 6.078, 6.097], [7.551, 7.65, 7.914], [3.385, 3.355, 6.691], [9.731, 7.751, 4.567], [8.488, 4.573, 5.532], [9.302, 2.433, 2.565], [6.886, 6.481, 2.55], [0.419, 2.343, 7.353], [9.306, 5.152, 8.597], [4.725, 8.847, 2.356], [4.913, 0.494, 4.575]]}}, "run_times": ["r²SCAN response to a field in our DFT code, 4 runs (99 atoms): 28 to 31 s each on one H100."]}